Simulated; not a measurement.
{"formula": "Ag5Au3S4", "space_group": "P1", "property": "Mössbauer parameters", "of": {"nucleus": "197Au"}, "method": {"name": "r²SCAN", "program": "dft", "known_error": "Those of linear gold(I) were 11 to 38% too small, and those of square-planar gold(III) up to 1.9 mm/s off, most of all where the measured one is near zero."}, "notes": ["Spin–orbit coupling is left out, which can move the gradients at and beside Au. In our tests it moved some heavy elements' by next to nothing, and Bi's in Bi₂Se₃ by over half.", "The remaining notes are on the crystal's structure and ground state.", "r²SCAN puts Cu's and Ag's filled d levels too high, so such a compound's gap is typically 0.6 to 1.1 eV too narrow, and can close."], "caution": "The crystal's structure or ground state is in some doubt; see the notes after the results.", "structure": {"cell": {"a": 4.853, "b": 5.395, "c": 10.101, "alpha": 93.04, "beta": 107.06, "gamma": 93.33}, "sites": [["Ag", "1a", 0, 0, 0], ["Ag", "1a", 0.1935, 0.257, 0.6865], ["Ag", "1a", 0.4726, 0.3396, 0.3743], ["Ag", "1a", 0.6096, -0.0032, 0.1691], ["Ag", "1a", 0.731, 0.4851, 0.0319], ["Au", "1a", 0.163, 0.7879, 0.2746], ["Au", "1a", 0.5572, 0.7282, 0.7748], ["Au", "1a", 0.8606, 0.765, 0.5306], ["S", "1a", 0.2845, 0.4856, 0.1308], ["S", "1a", 0.4328, 0.046, 0.9049], ["S", "1a", 0.7073, 0.4352, 0.639], ["S", "1a", 0.989, 0.0786, 0.4055]], "relaxed_in": "r²SCAN", "starting_structure": "a calculated one from the Alexandria database"}, "values": {"sites": {"Au1": {"isomer_shift_mm_per_s": null, "quadrupole_splitting_mm_per_s": -4.12, "Vzz_1e21_V_per_m2": -38.6, "asymmetry": 0.18, "Vzz_axis": "towards a neighbouring S"}, "Au2": {"isomer_shift_mm_per_s": null, "quadrupole_splitting_mm_per_s": -4.59, "Vzz_1e21_V_per_m2": -43.1, "asymmetry": 0.15, "Vzz_axis": "towards a neighbouring S"}, "Au3": {"isomer_shift_mm_per_s": null, "quadrupole_splitting_mm_per_s": -4.72, "Vzz_1e21_V_per_m2": -44.3, "asymmetry": 0.16, "Vzz_axis": "towards a neighbouring S"}}}, "ground_state": {"method": "r²SCAN", "program": "dft", "energy_above_hull_meV_per_atom": 28, "magnetic_order": "none"}, "notes_on_the_results": {"notes": ["The parameters are for atoms at rest. Velocities are for the γ ray of 77.3 keV. The splitting has the sign of eQVzz, for the ground level's tabulated quadrupole moment Q of +547 mb (Stone, IAEA, INDC(NDS)-0833, 2021). A site's number counts its element's sites in the structure's order.", "At Au1 the isomer shift comes out as +1.81 mm/s.", "At Au2 the isomer shift comes out as +2.19 mm/s.", "At Au3 the isomer shift comes out as +2.04 mm/s.", "By Löwdin's projections in the DFT code, Au1's d orbitals hold 9.67 electrons, and dxy + dx²−y² − (dxz + dyz)/2 − dz² is +0.24, with z along the axis of Vzz; Au2's d orbitals hold 9.66 electrons, and dxy + dx²−y² − (dxz + dyz)/2 − dz² is +0.25, with z along the axis of Vzz; Au3's d orbitals hold 9.69 electrons, and dxy + dx²−y² − (dxz + dyz)/2 − dz² is +0.25, with z along the axis of Vzz. These counts move charge from anions to cations, so they compare only between sites with like neighbours, and to about 0.03 electron. A positive imbalance makes Vzz more positive, but uneven p orbitals, which aren't counted, often outweigh it.", "The isomer shift is against a source in Pt, from the density at the nucleus by a straight line that is fitted to the measured shifts of 12 sites. It misses those by nearly a fifth of their range, so the shift isn't given as a value.", "The remaining notes are on the crystal's structure and ground state.", "The crystal's relaxation moved far from the starting structure."]}, "run_times": {"this_property": ["r²SCAN single point with electric field gradients (12 atoms, 160 k-points): 71 s on 4 vCPUs (Intel Xeon).", "r²SCAN single point (12 atoms, 160 k-points): 27 s on 16 vCPUs (AMD EPYC).", "Together these used 12 vCPU-minutes."]}}